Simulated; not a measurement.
{"formula": "C8H8BrClO", "space_group": "P2_1/c", "property": "orbital make-up of the electronic states", "method": {"name": "r²SCAN+rVV10, with Löwdin's projections of the states", "program": "our DFT code", "known_error": "In our tests on 61 crystals, our DFT code and VASP agreed within 0.05 eV on a centre and 1 point on a share nine times in ten, but another choice of orbitals often changes a share by 10 to 60% of itself, and typically moves a centre by 0.1 eV, or by 0.3 for an early metal's d and 0.7 for a metal's p."}, "notes": ["Our DFT code projects the states on free atoms' orbitals, made orthogonal by Löwdin's method, and our own script averages over energy, so counts and shares are approximate.", "A shell's centre is the mean energy of the middle 80% of its filled states, over all its element's atoms, and its marks are the means around their 10% and 90% points. Its count includes its share of the bonds, so a formally empty shell has one too.", "Energies are from the valence-band top, and states are counted down to −12 eV. A shell may have gaps between its marks, so its centre is a mean and needn't be a level. Weight in a distant band can pull a mark far out, and the centre too.", "The shares of the highest filled and the lowest empty state are means over any states that are degenerate with them. Those within 0.3 eV can differ, since a flatter band nearby can outweigh that state.", "The rest of the states lies in shells that aren't named, such as most elements' outer s, or in no orbital, as between the atoms.", "These states are calculated without spin–orbit coupling, which would split Br 4p.", "The remaining notes are on the crystal's structure and ground state.", "In a crystal of molecules, the gap in r²SCAN+rVV10 was typically 35 to 45% narrower than by G₀W₀ in our tests."], "caution": "Some of these results are doubtful; see the notes after them.", "values": {"filled_shells": {"C 2p": {"electrons_per_atom": 2.8, "centre_eV": -5.21, "lower_mark_eV": -9.4, "upper_mark_eV": -1.2}, "H 1s": {"electrons_per_atom": 0.7, "centre_eV": -6.02, "lower_mark_eV": -10.3, "upper_mark_eV": -2.9}, "O 2p": {"electrons_per_atom": 4.3, "centre_eV": -4.88, "lower_mark_eV": -9.4, "upper_mark_eV": -1.2}, "Br 4p": {"electrons_per_atom": 5.1, "centre_eV": -2.29, "lower_mark_eV": -5.2, "upper_mark_eV": -1.4}, "Cl 3p": {"electrons_per_atom": 5.1, "centre_eV": -3.31, "lower_mark_eV": -6.6, "upper_mark_eV": -1.7}}, "shares_within_0.3_eV_of_the_valence_band_top_percent": {"C 2p": 62, "O 2p": 21, "Cl 3p": 13, "H 1s": 2, "Br 4p": 1, "the rest": 1}, "shares_within_0.3_eV_of_the_conduction_band_bottom_percent": {"C 2p": 84, "Br 4p": 3, "H 1s": 2, "Cl 3p": 1, "the rest": 11}, "shares_of_the_highest_filled_state_percent": {"C 2p": 62, "O 2p": 25, "Cl 3p": 8, "H 1s": 3, "Br 4p": 2, "the rest": 1}, "shares_of_the_lowest_empty_state_percent": {"C 2p": 83, "Br 4p": 2, "H 1s": 2, "Cl 3p": 1, "the rest": 12}}, "structure": {"cell": {"a": 8.827, "b": 9.508, "c": 10.072, "beta": 96.23}, "sites": [["C", "4e", 0.0102, 0.1742, 0.4091], ["C", "4e", 0.0257, 0.067, 0.3186], ["C", "4e", 0.1264, 0.2, 0.5108], ["C", "4e", 0.1549, 0.5178, 0.8297], ["C", "4e", 0.2574, 0.117, 0.5214], ["C", "4e", 0.2704, 0.007, 0.4313], ["C", "4e", 0.3721, 0.2426, 0.1984], ["C", "4e", 0.474, 0.719, 0.2272], ["H", "4e", 0.0926, 0.7372, 0.0971], ["H", "4e", 0.1113, 0.2164, 0.0808], ["H", "4e", 0.1649, 0.6022, 0.7591], ["H", "4e", 0.284, 0.2445, 0.766], ["H", "4e", 0.3452, 0.1497, 0.1358], ["H", "4e", 0.3724, 0.5575, 0.9405], ["H", "4e", 0.3836, 0.725, 0.2923], ["H", "4e", 0.4691, 0.6184, 0.1755], ["O", "4e", 0.3779, 0.1362, 0.6158], ["Br", "4e", 0.4262, 0.6372, 0.5885], ["Cl", "4e", 0.1187, 0.5372, 0.3108]], "relaxed_in": "r²SCAN+rVV10", "starting_structure": "a measured one from the Crystallography Open Database"}, "ground_state": {"method": "r²SCAN+rVV10", "program": "our DFT code", "energy_above_hull_meV_per_atom": 199, "magnetic_order": "none"}, "notes_on_the_results": {"notes": ["What a shell has below the lowest energy that is counted, as in the 2s bands of N, O and F, is left out, so its count can be short. That limit may run through a band here, so the marks and centres of H 1s may depend on it.", "The remaining notes are on the crystal's structure and ground state.", "Its volume ends 7% smaller than in the measured structure from which it began. The calculation leaves out thermal and zero-point expansion."]}, "run_times": {"this_property": ["Our DFT code, r²SCAN+rVV10 single point with density of states (76 atoms, 3×3×3 k-mesh, 252-point k-mesh for the density of states): 4.2 min on 16 vCPUs (Intel Xeon)."]}}